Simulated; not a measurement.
{"formula": "CoIrSi", "space_group": "P4/nmm", "property": "optical response and colour of a metal", "method": {"name": "r²SCAN", "program": "dft", "known_error": "In our tests on 21 metals, its reflectance near 633 nm missed the measured one by 4 percentage points in the median, but by 19 to 28 in copper, TiN and AuAl₂, and in an earlier test by 38 in VN."}, "notes": ["The spectrum is that of independent particles, without local fields or spin–orbit coupling. The free electrons' damping isn't calculated, but taken as 0.1 eV. The transitions between bands are smeared by 0.1 eV, and their lifetimes, which would smooth peaks and dips, are left out.", "A reflectance is a flat surface's at normal incidence, and the colour is that of its mirror reflection in daylight. They and ε are means over polarisations. The film is free-standing and has that mean ε, and the sunlight is AM1.5G. The sphere is far smaller than the wavelength, and a value for a range is a mean over photon energy.", "These are the figures of the magnetic order that is given, and can change much with that order. The plasma energy and colour can be far off if the moments are false.", "The lowest plasmon is taken as the first energy at which ε₁ rises through zero with an ε₂ under 2, or under 5 if that zero is sharp. The strongest peak of energy loss can lie far higher. Over 8 eV ε₁ often grazes zero, so the plasmon can be many eV wide, and another zero could have counted. Its energy hasn't been tested against measurement.", "The remaining notes are on the crystal's structure and ground state.", "r²SCAN puts the magnetic metals Cr, Fe and Co too low in energy beside many of their compounds, so one that has been made can seem unstable, most of all where that element is among its competing phases.", "r²SCAN can give a metal moments that are too large, or that the real one lacks, and can choose the wrong order."], "caution": "The crystal's structure or ground state is in some doubt; see the notes after the results.", "values": {"unscreened_plasma_energy_of_free_electrons_eV": 3.25, "least_unscreened_plasma_energy_over_polarisations_eV": 3.01, "polarisation_of_plasmon_and_onset": "along c", "lowest_plasmon_eV": 23.54, "interband_onset_eV": null, "reflectance_percent": {"450 nm": 50, "550 nm": 53, "633 nm": 56, "650 nm": 56}, "permittivity_at_633_nm": {"ε1": 5.2, "ε2": 27}, "interband_ε2": {"0.5 eV": 25, "0.75 eV": 26, "1 eV": 27, "1.25 eV": 24, "1.5 eV": 25, "2 eV": 25, "3 eV": 18, "5 eV": 9.6}, "colour_CIELAB": {"L*": 78, "a*": 1, "b*": 3, "C*": 3}, "sunlight_absorbed_by_an_opaque_piece_percent": 47, "daylight_through_a_10_nm_film_percent": 20, "width_of_hyperbolic_range_eV": 0.0, "absorption_of_a_small_sphere_in_water_um2_per_um3": {"400 to 700 nm": 11, "700 to 1350 nm": 3.7}, "mean_interband_ε2_from_800_to_2500_nm": 25}, "structure": {"origin_choice": 2, "cell": {"a": 3.569, "c": 5.835}, "sites": [["Co", "2a", 0.75, 0.25, 0], ["Ir", "2c", 0.25, 0.25, 0.3458], ["Si", "2c", 0.25, 0.25, 0.7463]], "relaxed_in": "r²SCAN", "starting_structure": "a calculated one from the Alexandria database"}, "ground_state": {"method": "r²SCAN", "program": "dft", "energy_above_hull_meV_per_atom": 115, "magnetic_order": "ferromagnetic"}, "notes_on_the_results": {"notes": ["The free electrons' plasma energy is 3.25 eV (3.0 across c and 3.7 along c). The plasmon is given for light polarised along c, where the crystal conducts best. That polarisation's ε₁ first rises through zero at 0.56 eV, but with an ε₂ of 38 that is too damped to count as a plasmon. The lowest zero that is sharp, or has little loss, is the plasmon at 23.54 eV.", "Up to 8 eV, the mean ε₂ of the transitions between bands has a local peak of 29 at 1.8 eV. For light polarised along c, the ε₂ of the transitions between bands is already over 1 at 0.3 eV, the lowest energy that is looked at, so no onset is given. A clear window, in which it stays under 1 just above the plasmon, is looked for only where the plasmon lies under 5 eV.", "At 633 nm, by axis, ε is 7.9 + 24i across c and −0.39 + 33i along c. Depending on the polarisation, it reflects 53% across c and 62% along c, a contrast of 9 points.", "The absorption of a small sphere of it in water has no strong, clear peak between 0.5 and 5 eV, but rises to 44 μm² per μm³ by 5 eV. The sphere's plasmon needs ε₁ near −3.5 and a small ε₂.", "From 1.96 eV to 3.66 eV, ε₁ is negative for one polarisation and positive for another, and that is the widest of several such stretches. But to count as hyperbolic it has to be larger in size than ε₂ in both, and no such range is 0.05 eV wide. Within that stretch it comes nearest at 2.80 eV, where ε is 7.3 + 18i across c and −3.8 + 15i along c.", "The remaining notes are on the crystal's structure and ground state.", "Another structure of this formula, one built by analogy with a form of MnIrSi, in space group Pnma, lies 83 meV per atom below the crystal."]}, "run_times": {"this_property": ["r²SCAN single point with independent-particle optics (6 atoms, 1,536 k-points, 384-point k-mesh for the optics, 86 bands, k·p interpolation between the k-points, spin-polarised): 2.5 min on 4 vCPUs (Intel Xeon)."]}}